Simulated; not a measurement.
{"formula": "TlV4O8", "space_group": "Cm", "property": "magnetic ordering temperature, exchange couplings and magnons", "method": {"name": "r²SCAN+U (U = 1 eV on V) fit to collinear orders' energies, with a classical Monte Carlo", "program": "The DFT code and UppASD 6.0.2", "known_error": "On oxides and fluorides with a U it was mostly too low, and came within a quarter of the measured ordering temperature for 7 of 9 in our first test but only 1 of 11 in a second, where it gave 0.1 to 2 times the measured one, and it was far too high for a ferromagnetic iodide."}, "notes": ["The couplings are from the energies of collinear orders, with the relaxed crystal held. 24 runs were made, in cells of up to 26 atoms. The k-meshes have 64 to 135 points.", "The Curie–Weiss temperature is much rougher than an ordering temperature, and can have the wrong sign where couplings compete.", "A coupling's neighbours are the number of such pairs that an atom of its first site has, on average.", "With a U the couplings and magnons may still be too strong. Classical spins order too low, which can hide that in the temperature.", "An element's sites are numbered as they come in the structure.", "The values leave out spin–orbit coupling.", "The remaining notes are on the crystal's structure and ground state.", "In our tests on oxides, the gap in r²SCAN with a U missed measured ones by 0.5 eV on average, and was about as often too wide as too narrow.", "r²SCAN+U can choose the wrong magnetic order, or give one to a crystal that really has none."], "caution": "Some of these results are doubtful; see the notes after them.", "structure": {"cell": {"a": 13.935, "b": 3.034, "c": 9.821, "beta": 134.46}, "sites": [["Tl", "2a", 0, 0, 0], ["V", "2a", 0.1547, 0, 0.8076], ["V", "2a", 0.3392, 0, 0.4928], ["V", "2a", 0.6542, 0, 0.492], ["V", "2a", 0.8389, 0, 0.1724], ["O", "2a", 0.0313, 0, 0.3555], ["O", "2a", 0.2905, 0, 0.6263], ["O", "2a", 0.3333, 0, 0.2958], ["O", "2a", 0.3437, 0, 0.0452], ["O", "2a", 0.659, 0, 0.6839], ["O", "2a", 0.6608, 0, 0.9553], ["O", "2a", 0.7005, 0, 0.3522], ["O", "2a", 0.9584, 0, 0.6258]], "relaxed_in": "r²SCAN+U (U = 1 eV on V)", "starting_structure": "a calculated one from the Alexandria database"}, "values": {"curie_temperature_K": 130, "mean_field_temperature_K": 221, "curie_weiss_temperature_K": 196, "model_keeps_the_order": true, "magnon_bandwidth_meV": 172, "spin_wave_stiffness_meV_Å2": 113, "exchange_stiffness_pJ_per_m": 1.5, "mean_spins_with_what_they_induce_μB": {"V1": 2.0, "V2": 1.0, "V3": 1.0, "V4": 1.0}, "chief_couplings": [{"pair": "V1–V4", "distance_Å": 2.97, "neighbours": 2, "J_meV": 5.7}, {"pair": "V1–V4", "distance_Å": 4.45, "neighbours": 1, "J_meV": 2.4}, {"pair": "V2–V3", "distance_Å": 2.99, "neighbours": 2, "J_meV": 2.3}, {"pair": "V1–V1", "distance_Å": 3.03, "neighbours": 2, "J_meV": -3.3}, {"pair": "V2–V2", "distance_Å": 3.03, "neighbours": 2, "J_meV": 7.7}, {"pair": "V4–V4", "distance_Å": 3.03, "neighbours": 2, "J_meV": 6.1}, {"pair": "V1–V3", "distance_Å": 3.45, "neighbours": 2, "J_meV": 23.4}, {"pair": "V3–V4", "distance_Å": 3.48, "neighbours": 2, "J_meV": 3.3}, {"pair": "V1–V2", "distance_Å": 3.49, "neighbours": 2, "J_meV": 7.0}, {"pair": "V1–V2", "distance_Å": 5.26, "neighbours": 1, "J_meV": 4.2}, {"pair": "V2–V4", "distance_Å": 3.49, "neighbours": 2, "J_meV": 4.1}]}, "ground_state": {"method": "r²SCAN+U", "program": "dft", "energy_above_hull_meV_per_atom": 2, "magnetic_order": "ferromagnetic"}, "notes_on_the_results": {"notes": ["They are fitted to E = −Σ J e·e over pairs of unit vectors, so a positive J favours parallel spins. There are 16 couplings, out to 5.3 Å, which take in those of longer bonds. Of the couplings, 5 are too small to tell from none, and taken as none. The fit has no separate term for 3 bonds within that reach, the shortest at 5.22 Å, so their couplings are either missing or taken in by others. The model lacks a coupling between spins two steps apart along a row of neighbours, at 6.1 Å, which no order in a merely doubled cell can show. The fit misses the energies by 0.81 meV per spin, where those energies span 46 meV per spin. So large a misfit could hide weak couplings that matter, so the results are rough.", "All of one atom's couplings add up to: V1 +72.3, V2 +46.5, V3 +58.0, V4 +40.8 meV.", "In the model this order is stable against every small turn, so no spiral, canting or other order lies lower. But the coupling that the model lacks, two steps along a row, can turn such an order into a spiral, and usually lowers the ordering temperature. So a spiral isn't ruled out for the crystal.", "The magnons are from linear spin-wave theory without anisotropy. Their stiffness is the geometric mean of three principal values that run from 67 to 170 meV Å².", "With the same couplings, quantum spins that all had one S would have mean-field and Curie–Weiss temperatures (S + 1)/S times as large as these classical ones. But the model's moments differ in size, and if the real spins do too, no such factor holds."]}, "run_times": {"this_property": ["r²SCAN+U single point, 8 runs (13 atoms, 135 k-points, spin-polarised): 30 to 67 s each on 4 vCPUs (Intel Xeon), summing to 7.3 min.", "r²SCAN+U single point, 16 runs (26 atoms, spin-polarised): from 17 s (64 k-points) to 1.8 min (72 k-points) on 16 vCPUs, summing to 11 min.", "UppASD, classical Heisenberg Monte Carlo temperature scan with the model's ground state and spin waves (4 spins and 17 couplings per cell, supercells of some thousands of spins): 18 s on 16 vCPUs (Intel Xeon).", "Together these used 3.5 vCPU-hours."]}}